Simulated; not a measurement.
{"title": "C₂H₅* → H* + C₂H₄(g), at the two atoms of one dimer (Ga–C₂H₅ and bare As) on GaAs(001)-c(4×4)α", "sort": "β-hydride elimination", "process": "epitaxy on GaAs from the vapour, or its doping, pretreatment or contamination", "equation": "C₂H₅* → H* + C₂H₄(g)", "surface": "GaAs(001)-c(4×4)α: blocks of three Ga–As dimers on a whole layer of As. It is clean but for the reacting site. The site is the two atoms of one dimer (Ga and As), of which the first bears C₂H₅ and the second nothing. That dimer is the middle one of its block. In the equation, * marks a group on the surface.", "series": [{"series": "β-hydride elimination, as the face changes (reaction: C₂H₅* → H* + C₂H₄(g); crystal: GaAs; cover of the other sites: none; other atom's group: nothing)", "what_changes": "the face", "here": "(001)-c(4×4)α, at the two atoms of one dimer (Ga–C₂H₅ and bare As)"}, {"series": "β-hydride elimination, as the reaction changes (crystal: GaAs; face: (001)-c(4×4)α; cover of the other sites: none; site: the two atoms of one dimer; other atom's group: nothing)", "what_changes": "the reaction", "here": "C₂H₅* → H* + C₂H₄(g), at the two atoms of one dimer (Ga–C₂H₅ and bare As)"}], "method": {"slab": "The slab has 8 atomic layers, and was built at the bulk's r²SCAN+rVV10 lattice constants. Its lowest two layers are held, as is the underside's ending of H on three dangling bonds in four. The top's reconstruction and cover were chosen, and weren't tested against others. For this record DFT relaxed all but the 28 held atoms of the slab's 81 (Ga₂₇As₃₅C₂H₁₇), in a periodic cell of 11.30 by 11.30 Å at 90° (1.28 nm²) that is 27.5 Å high.", "dft": "Plane-wave PAW DFT in our DFT code, with a cutoff of 510 eV (around which the plane waves fade out), a 2×2 mesh of k-points shifted from Γ by 0.5 and 0.5 of a step, Gaussian smearing of 0.02 eV and a dipole correction. Each gas is one molecule in a box, at the same cutoff. Structures were converged on r²SCAN+rVV10's own forces, to 0.03 eV/Å unless a doubt says otherwise, by our optimiser, in which a learned potential only chooses the next point. Each energy is then a single point with a search for lower electronic states, magnetic ones included. The values in HSE06-D3(BJ), rev-vdW-DF2 and RPBE are such single points on r²SCAN+rVV10's structures, and not those methods' own minima or saddles. RPBE has no dispersion term, so can put a state that dispersion binds, as it does a large adsorbed molecule, far too high.", "search": "Paths were searched with the potential PET-MAD (PET-MAD-S 1.6, learned from r²SCAN without spin), with D3(BJ) added. From 4 choices of reacting atoms it relaxed 98 poses with the bonds half made, tried to climb from 10 of them to saddles, and drove the bonds from 10 other starts, and found 9 paths, repeats included. The choices were of these sorts: the group's β H atom goes to the Ga atom that bore the alkyl; the group's β H atom goes to a surface As atom that is bonded to its site; the group's β H atom goes to a surface Ga atom that is two bonds from its site. 3 of the lowest paths were then tried in DFT. The record gives one that runs downhill from the gas if there is one, and otherwise the lowest, preferring those without side reactions. Each saddle has a negative curvature in DFT, and was followed down on both sides. A lower path, or another reaction altogether, may exist.", "zero_point_terms": "They are harmonic, from the vibrations of 14 atoms at and around the reacting bonds, with all the others held. Each is for r²SCAN+rVV10's own states, and needn't suit a method whose value is between others.", "warnings": "The optimiser's points go through the program's interface for dynamics, which can warn of a trajectory's energy whenever the search jumps to an unrelated structure. A real change of electronic state at a given structure shows against its single point, and is then listed as a doubt."}, "known_errors": ["Too few measurements were found to check this sort of step. Against 2 barriers to ethylene's leaving from ethyl groups on Si(001), with and without Ge, with zero-point terms added and the lowest of our mechanisms for each, r²SCAN+rVV10 was off by 0.06 eV on average (3% of their mean size), and too high in 1. On the same structures the error was 0.17 eV (9%) in HSE06-D3(BJ), 0.16 eV (8%) in rev-vdW-DF2, 0.59 eV (31%) in RPBE. Both references rest on desorption peaks with an assumed prefactor, and are uncertain by about 15%.", "In 94 random steps of this kind, a second search with two to four times the tries found a path more than 0.1 eV lower, or one with no barrier, in 6, where barriers averaged 1.0 eV. Six slower ones hadn't ended, and neither search can find a mechanism that wasn't among its routes.", "On our structures, mostly of non-metals, VASP's single points repeated 133 of r²SCAN+rVV10's barriers to 0.008 eV on average (1% of their mean size), and 159 reaction energies to 0.012 eV (1%). A finer k-mesh moved such values by under 0.01 eV on average (under 1%), and by 0.17 eV at most.", "Energies are electronic ones, extrapolated to no smearing, with no zero-point, thermal or entropy terms and no spin–orbit coupling. They hold for this slab and coverage, and the slab's size wasn't varied for this case."], "doubts": ["Some of these results are doubtful; see the notes after them."], "reacting_bonds": {"site_and_mechanism": "the group's β H atom goes to a surface Ga atom that is two bonds from its site", "bonds_to_form": ["H79–Ga2"], "bonds_to_break": ["C76–H79"], "bonds_free_to_break_or_stay": ["Ga4–C76", "Ga4–C75"]}, "outcome": "One saddle was found on the path. The path's largest rise is from the surface before the step to the products apart.", "values": [{"quantity": "barrier", "definition": "The energy of the saddle less that of the surface before the step.", "eV": {"r²SCAN+rVV10": 1.67, "HSE06-D3(BJ)": 1.77, "rev-vdW-DF2": 1.61, "RPBE": 1.65}, "agreement": "The slab's 3 methods with dispersion span 0.16 eV, or 10% of r²SCAN+rVV10's value.", "zero_point_term_to_add_eV": {"r²SCAN+rVV10": -0.16}}, {"quantity": "reverse barrier", "definition": "The energy of the saddle less that of the path's end.", "eV": {"r²SCAN+rVV10": 0.46, "HSE06-D3(BJ)": 0.59, "rev-vdW-DF2": 0.36, "RPBE": 0.38}, "agreement": "The slab's 3 methods with dispersion span 0.23 eV, or 50% of r²SCAN+rVV10's value.", "zero_point_term_to_add_eV": {"r²SCAN+rVV10": -0.04}}, {"quantity": "largest rise", "definition": "Each method's own largest rise from one state to a later one, between the reactants and the products, among the states that it calculated. In r²SCAN+rVV10 it's from the surface before the step to the products apart.", "eV": {"r²SCAN+rVV10": 1.84, "HSE06-D3(BJ)": 1.85, "rev-vdW-DF2": 1.73, "RPBE": 1.65}, "agreement": "The slab's 3 methods with dispersion span 0.12 eV, or 7% of r²SCAN+rVV10's value.", "zero_point_term_to_add_eV": {"r²SCAN+rVV10": -0.19}}, {"quantity": "reaction energy", "definition": "The energy of the products apart less that of the surface before the step. It's negative where the step releases energy. The surface after was relaxed from this path's end, and may not be in its lowest form.", "eV": {"r²SCAN+rVV10": 1.84, "HSE06-D3(BJ)": 1.85, "rev-vdW-DF2": 1.73, "RPBE": 1.31}, "agreement": "The slab's 3 methods with dispersion agree on the sign, and span 0.12 eV, or 7% of r²SCAN+rVV10's value. RPBE, without dispersion, has the same sign as r²SCAN+rVV10.", "zero_point_term_to_add_eV": {"r²SCAN+rVV10": -0.19}}, {"quantity": "reaction energy to the lowest product found", "definition": "The same equation's energy, to the lowest product of a separate search over sites and conformers, which a learned potential proposed and DFT relaxed. No path to that product was calculated. This case's series take this value. Its route or site, before it relaxed: the group's β H atom goes to the Ga atom that bore the alkyl. In it Ga4 is bonded to H78, As10, As11 and As6; H78 is bonded to Ga4.", "eV": {"r²SCAN+rVV10": 1.58, "HSE06-D3(BJ)": 1.69, "rev-vdW-DF2": 1.44, "RPBE": 1.07}, "agreement": "The slab's 3 methods with dispersion agree on the sign, and span 0.25 eV, or 16% of r²SCAN+rVV10's value. RPBE, without dispersion, has the same sign as r²SCAN+rVV10."}, {"quantity": "reaction energy before anything leaves", "definition": "The energy of the path's end less that of the surface before the step.", "eV": {"r²SCAN+rVV10": 1.21, "HSE06-D3(BJ)": 1.18, "rev-vdW-DF2": 1.24, "RPBE": 1.27}, "agreement": "The slab's 3 methods with dispersion agree on the sign, and span 0.06 eV, or 5% of r²SCAN+rVV10's value. RPBE, without dispersion, has the same sign as r²SCAN+rVV10.", "zero_point_term_to_add_eV": {"r²SCAN+rVV10": -0.13}}, {"quantity": "desorption energy of what leaves", "definition": "The energy of the products apart less that of the path's end. It includes the surface's relaxation afterwards, and no barrier to it was searched for.", "eV": {"r²SCAN+rVV10": 0.63, "HSE06-D3(BJ)": 0.67, "rev-vdW-DF2": 0.49, "RPBE": 0.04}, "agreement": "The slab's 3 methods with dispersion agree on the sign, and span 0.18 eV, or 29% of r²SCAN+rVV10's value. RPBE, without dispersion, has the same sign as r²SCAN+rVV10.", "zero_point_term_to_add_eV": {"r²SCAN+rVV10": -0.07}}], "rate_constants": {"about": "log₁₀ of rates in s⁻¹ over one saddle at one site, by harmonic transition-state theory. Each takes its method's energies, and r²SCAN+rVV10's quantum vibrations of the atoms that the zero-point terms cover, with those under 50 cm⁻¹ raised to that. The spread is that of the methods with dispersion. It isn't the whole error, since tunnelling, other paths, anharmonic motion and the other atoms' entropy are left out. None is given where a barrier is too low for the theory, or from a molecule that the method binds by under 3kT. They haven't been checked against measurements, and aren't rates of growth or etching.", "tables": [{"of": "From the surface before the step over the saddle. The products lie above this saddle, so the whole step can be far slower.", "rates": [{"celsius": 400, "log10_per_second": {"r²SCAN+rVV10": 1.4, "HSE06-D3(BJ)": 0.6, "rev-vdW-DF2": 1.9, "RPBE": 1.5}, "spread_in_decades": 1.3}, {"celsius": 550, "log10_per_second": {"r²SCAN+rVV10": 3.5, "HSE06-D3(BJ)": 2.9, "rev-vdW-DF2": 3.9, "RPBE": 3.6}, "spread_in_decades": 1.0}, {"celsius": 700, "log10_per_second": {"r²SCAN+rVV10": 5.0, "HSE06-D3(BJ)": 4.5, "rev-vdW-DF2": 5.3, "RPBE": 5.1}, "spread_in_decades": 0.8}]}, {"of": "Backwards from the path's end over the saddle. The molecule can desorb instead, so this doesn't rank gases by how readily they react.", "rates": [{"celsius": 400, "log10_per_second": {"r²SCAN+rVV10": 9.0, "HSE06-D3(BJ)": 8.1, "rev-vdW-DF2": 9.7, "RPBE": null}, "spread_in_decades": 1.6}, {"celsius": 550, "log10_per_second": {"r²SCAN+rVV10": 9.6, "HSE06-D3(BJ)": 8.8, "rev-vdW-DF2": 10.2, "RPBE": null}, "spread_in_decades": 1.4}, {"celsius": 700, "log10_per_second": {"r²SCAN+rVV10": 10.0, "HSE06-D3(BJ)": 9.4, "rev-vdW-DF2": 10.5, "RPBE": null}, "spread_in_decades": 1.1}]}]}, "notes": ["HSE06-D3(BJ)'s values are less sure, since the program warned of the surface before the step (gap may close).", "In HSE06-D3(BJ) the atoms' moments differ much from r²SCAN+rVV10's in the surface before the step."], "states": {"about": "All of these are r²SCAN+rVV10's, unless a key names another method. An atom's number is its place in the cell, and a bonded neighbour is any atom within about 1.3 times the sum of the covalent radii, which at a saddle can be a mere contact. Energies count from the surface before the step, with any arriving gas far away. An imaginary wavenumber is from DFT's curvature along a direction that the optimiser's model gave, so its size is a lower limit. Stiff vibrations are the harmonic ones above 1300 cm⁻¹, of the atoms around the reacting bonds alone. Bader's charges are left out where their basins were doubtful, and on a slab with covalent bonds between like atoms, where their signs can mislead. Löwdin's are on another scale, and are too positive by the electrons that their orbitals miss, as their mean shows. Atoms' moments are Hirshfeld's. A slab's gap and edges are those of the whole thin slab at its k-points, surface states and underside included, so they aren't the material's own. Those points omit Γ, so they can overstate even the slab's gap, and serve only to compare states. Where a molecule has no bound empty level, its LUMO is a state of its box. The dipole is the whole cell's, and is positive where its positive end is on top.", "in_order": [{"state": "the surface before the step", "is": "a minimum", "energy_eV": 0.0, "lengths_Å": {"H79–Ga2": 4.6, "C76–H79": 1.09, "Ga4–C76": 2.91, "Ga4–C75": 1.98}, "bonded_neighbours_Å": {"Ga2": "As8 2.39, As10 2.40, As3 2.51", "Ga4": "C75 1.98, As10 2.50, As11 2.50, As6 2.55", "C75": "H81 1.09, H80 1.09, C76 1.52, Ga4 1.98", "C76": "H78 1.09, H79 1.09, H77 1.09, C75 1.52", "H79": "C76 1.09"}, "loewdin_charges_e": {"Ga2": 0.22, "Ga4": 0.29, "C75": -0.52, "C76": -0.43, "H79": 0.18, "mean of all atoms": 0.03}, "gap_eV": {"r²SCAN+rVV10": 0.0, "HSE06-D3(BJ)": 0.05}, "dipole_e_Å": -0.38}, {"state": "the path's start", "is": "a minimum", "energy_eV": 0.02, "lengths_Å": {"H79–Ga2": 3.24, "C76–H79": 1.09, "Ga4–C76": 2.92, "Ga4–C75": 1.98}}, {"state": "the saddle", "is": "a saddle", "energy_eV": 1.67, "lengths_Å": {"H79–Ga2": 1.62, "C76–H79": 1.91, "Ga4–C76": 3.17, "Ga4–C75": 2.27}, "angles_deg": {"C76–H79–Ga2": 149}, "imaginary_wavenumber_per_cm": 441, "stiff_vibrations_per_cm": [1452, 1528, 1654, 3084, 3151, 3171, 3245], "bonded_neighbours_Å": {"Ga2": "H79 1.62, As10 2.45, As8 2.48, As3 2.55", "Ga4": "C75 2.27, As10 2.41, As11 2.48, As6 2.53", "C75": "H81 1.09, H80 1.09, C76 1.38, Ga4 2.27", "C76": "H78 1.08, H77 1.08, C75 1.38", "H79": "Ga2 1.62"}, "loewdin_charges_e": {"Ga2": 0.12, "Ga4": 0.24, "C75": -0.42, "C76": -0.18, "H79": -0.08, "mean of all atoms": 0.03}, "moments_muB": {"cell": 1.0, "As8": 0.3}, "gap_eV": {"r²SCAN+rVV10": 0.14, "HSE06-D3(BJ)": 0.29}, "dipole_e_Å": -0.01}, {"state": "the path's end", "is": "a minimum", "energy_eV": 1.21, "lengths_Å": {"H79–Ga2": 1.56, "C76–H79": 3.24, "Ga4–C76": 2.54, "Ga4–C75": 2.56}, "stiff_vibrations_per_cm": [1358, 1468, 1623, 1908, 3125, 3128, 3205, 3230], "bonded_neighbours_Å": {"Ga2": "H79 1.56, As8 2.48, As10 2.50, As3 2.54", "Ga4": "As10 2.43, As11 2.44, As6 2.51", "C75": "H81 1.08, H80 1.09, C76 1.34", "C76": "H78 1.08, H77 1.09, C75 1.34", "H79": "Ga2 1.56"}, "loewdin_charges_e": {"Ga2": 0.11, "Ga4": 0.23, "C75": -0.25, "C76": -0.24, "H79": -0.1, "mean of all atoms": 0.03}, "moments_muB": {"cell": 1.0, "As8": 0.48}, "gap_eV": {"r²SCAN+rVV10": 0.25, "HSE06-D3(BJ)": 0.56}, "dipole_e_Å": -0.01}, {"state": "the surface after the step", "is": "a minimum", "lengths_Å": {"H79–Ga2": 1.55}, "stiff_vibrations_per_cm": [1946], "bonded_neighbours_Å": {"Ga2": "H79 1.55, As8 2.49, As10 2.51, As3 2.54", "Ga4": "As10 2.40, As11 2.41, As6 2.49", "H79": "Ga2 1.55"}, "loewdin_charges_e": {"Ga2": 0.14, "Ga4": 0.25, "H79": -0.08, "mean of all atoms": 0.03}, "moments_muB": {"cell": 1.0, "As8": 0.51}, "gap_eV": {"r²SCAN+rVV10": 0.28, "HSE06-D3(BJ)": 0.61}, "band_edges_from_the_vacuum_eV": {"r²SCAN+rVV10": {"highest_filled": -5.2, "lowest_empty": -4.92}, "HSE06-D3(BJ)": {"highest_filled": -5.36, "lowest_empty": -4.76}}, "dipole_e_Å": -0.35}, {"state": "the leaving gas", "is": "a molecule of C₂H₄", "stiff_vibrations_per_cm": [1384, 1472, 1684, 3122, 3137, 3196, 3225], "bonded_neighbours_Å": {"C75": "H80 1.08, H81 1.08, C76 1.32", "C76": "H78 1.08, H77 1.08, C75 1.32"}, "loewdin_charges_e": {"C75": -0.29, "C76": -0.29, "mean of all atoms": 0.04}, "homo_lumo_gap_eV": {"r²SCAN+rVV10": 6.24, "HSE06-D3(BJ)": 7.1}}]}, "structures": {"about": "Positions in Å of the reacting groups and the atoms that hold them, with the vacuum along +z. The slab is periodic in its plane, so two bonded atoms may be printed a cell apart. The minima and saddles are r²SCAN+rVV10's.", "the path's start": "Ga2 9.26 3.57 16.12; As3 10.86 5.39 16.77; Ga4 6.37 6.36 16.80; As6 8.18 8.17 16.79; As8 10.15 1.38 15.66; As10 7.10 4.38 15.44; As11 4.38 7.09 15.46; C75 5.95 5.77 18.64; C76 7.15 5.13 19.33; H77 7.98 5.83 19.43; H78 6.89 4.77 20.33; H79 7.51 4.27 18.76; H80 5.59 6.64 19.20; H81 5.11 5.07 18.56", "the saddle": "Ga2 9.11 3.63 16.64; As3 10.90 5.44 16.79; Ga4 6.47 6.27 16.46; As6 8.17 8.12 16.77; As8 10.02 1.53 15.67; As10 7.19 4.30 15.27; As11 4.34 7.10 15.50; C75 6.09 5.50 18.57; C76 6.93 4.55 19.09; H77 7.76 4.82 19.73; H78 6.65 3.50 19.09; H79 8.34 3.77 18.06; H80 6.19 6.52 18.94; H81 5.09 5.19 18.27", "the path's end": "Ga2 9.19 3.57 16.82; As3 10.92 5.43 16.83; Ga4 6.41 6.39 16.37; As6 8.16 8.14 16.78; As8 9.97 1.60 15.53; As10 7.23 4.29 15.45; As11 4.29 7.15 15.43; C75 5.37 6.32 18.71; C76 6.31 5.37 18.70; H77 7.35 5.59 18.93; H78 6.08 4.33 18.51; H79 8.74 3.26 18.28; H80 5.60 7.35 18.95; H81 4.33 6.08 18.52"}, "notes_on_the_results": {"doubts": ["The program warned of the lowest product in HSE06-D3(BJ) (gap may close).", "Another proposed path, which might be lower, came to nothing in DFT. The path has a hump, at which no saddle was found."]}, "run_times": ["relaxations with the learned potential PET-MAD and D3(BJ) (81 atoms): 22 s on 8 vCPUs (AMD EPYC).", "search for the step's paths with the learned potential PET-MAD and D3(BJ) (81 atoms): 1,739 s on 16 vCPUs (AMD EPYC).", "r²SCAN+rVV10 relaxation in our DFT code, with the learned potential PET-MAD choosing the steps, 3 runs (75 to 81 atoms): 371 to 526 s each on 16 vCPUs (AMD EPYC, Intel Xeon, Intel Xeon 6975P-C).", "r²SCAN+rVV10 single point in our DFT code, with a search for lower electronic states, 6 runs (75 to 81 atoms): 218 to 642 s each on 16 vCPUs (AMD EPYC, Intel Xeon).", "r²SCAN+rVV10 search for saddles and their ends in our DFT code, with the learned potential PET-MAD choosing the steps (81 atoms): 17,546 s on 16 vCPUs (AMD EPYC).", "search for the lowest product with the learned potential PET-MAD and D3(BJ) (81 atoms): 194 s on 16 vCPUs (AMD EPYC).", "r²SCAN+rVV10 relaxation of a molecule in our DFT code, with the learned potential PET-MAD choosing the steps (6 atoms): 41 s on 8 vCPUs (AMD EPYC).", "r²SCAN+rVV10 single point of a molecule in our DFT code, with a search for lower electronic states (6 atoms): 58 s on 8 vCPUs (Intel Xeon).", "rev-vdW-DF2 single point in our DFT code, with a search for lower electronic states, 2 runs (75 to 81 atoms): 141 to 252 s each on 16 vCPUs (AMD EPYC, Intel Xeon).", "RPBE single point in our DFT code, with a search for lower electronic states, 2 runs (75 to 81 atoms): 222 to 323 s each on 16 vCPUs (Intel Xeon).", "HSE06-D3(BJ) single point in our DFT code, with a search for lower electronic states, 2 runs (75 to 81 atoms): 33 to 36 s each on one H100.", "rev-vdW-DF2 single point of a molecule in our DFT code, with a search for lower electronic states (6 atoms): 46 s on 8 vCPUs (Intel Xeon).", "RPBE single point of a molecule in our DFT code, with a search for lower electronic states (6 atoms): 20 s on 8 vCPUs (Intel Xeon).", "HSE06-D3(BJ) single point of a molecule in our DFT code, with a search for lower electronic states (6 atoms): 46 s on 8 vCPUs (Intel Xeon).", "rev-vdW-DF2 single points on 3 structures in our DFT code, with a search for lower electronic states (81 atoms): 1,443 s on 16 vCPUs (Intel Xeon).", "RPBE single points on 3 structures in our DFT code, with a search for lower electronic states (81 atoms): 672 s on 16 vCPUs (AMD EPYC).", "HSE06-D3(BJ) single points on 3 structures in our DFT code, with a search for lower electronic states (81 atoms): 104 s on one H100.", "r²SCAN+rVV10 force constants by finite differences in our DFT code, 4 runs (75 to 81 atoms): 1,857 to 6,481 s each on 16 vCPUs (AMD EPYC, Intel Xeon).", "r²SCAN+rVV10 force constants by finite differences in our DFT code (6 atoms): 261 s on 8 vCPUs (Intel Xeon)."]}